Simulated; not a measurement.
{"formula": "MgMnO(AsO4)", "space_group": "P2_12_12_1", "property": "Bader charges", "method": {"name": "r²SCAN+U (U = 1.7 eV on Mn), with Bader's analysis of the density", "program": "our DFT code", "known_error": "In our tests on over 100 crystals, our DFT code's and VASP's mean charges of an element differed by 0.01 e in the median, and by about 0.3 e at most, in perchlorates, where our DFT code's match a calculation with all the electrons."}, "notes": ["Sites are numbered by element in the order of the structure's list, and are given only where an element's atoms differ by 0.05 e or more.", "A Bader charge is not an oxidation state: in a salt it's usually smaller, and in an alloy it also counts how the atoms share the space.", "Our own script averages the atoms' charges, and gives any maximum of the density on a bond between two like atoms of a non-metal or metalloid to those atoms.", "The remaining notes are on the crystal's structure and ground state.", "In our tests on oxides, the gap in r²SCAN with a U missed measured ones by 0.5 eV on average, and was about as often too wide as too narrow.", "r²SCAN+U can choose the wrong magnetic order, or give one to a crystal that really has none."], "structure": {"cell": {"a": 5.948, "b": 8.15, "c": 8.43}, "sites": [["Mg", "4a", 0.1147, 0.1607, 0.3169], ["Mn", "4a", 0.2444, 0.7522, 0.4944], ["As", "4a", 0.0103, 0.0812, 0.6828], ["O", "4a", 0.0048, 0.1515, 0.0959], ["O", "4a", 0.0121, 0.3887, 0.8953], ["O", "4a", 0.0549, 0.2141, 0.5366], ["O", "4a", 0.2314, 0.6326, 0.7248], ["O", "4a", 0.2294, 0.0642, 0.8114]], "relaxed_in": "r²SCAN+U (U = 1.7 eV on Mn)", "starting_structure": "a calculated one from the Materials Project"}, "values": {"mean_charges_e": {"Mg": 1.77, "Mn": 1.87, "As": 2.84, "O": -1.3}, "charges_of_unlike_sites_e": {"O1": -1.24, "O2": -1.29, "O3": -1.33, "O4": -1.31, "O5": -1.32}, "mean_basin_volumes_Å3": {"Mg": 5.7, "Mn": 8.1, "As": 7.6, "O": 16.1}}, "ground_state": {"method": "r²SCAN+U", "program": "our DFT code", "energy_above_hull_meV_per_atom": 79, "magnetic_order": "ferromagnetic"}, "notes_on_the_results": {"notes": ["The remaining notes are on the crystal's structure and ground state.", "The gap depends on the magnetic order: on the k-points of the final runs in r²SCAN+U, an order with opposed spins at +0.9 meV per Mn has a gap about 0.4 eV wider than the given order's."]}, "run_times": {"this_property": ["Our DFT code, r²SCAN+U single point with Bader charges (32 atoms, 128 k-points, spin-polarised): 1.8 min on 16 vCPUs (AMD EPYC)."]}}